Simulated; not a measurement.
{"series": "Core levels after a step on hydroxylated β-Ga₂O₃(010), with 5.8 terminal OH and 5.8 bridging OH per nm²: MMe₃ binds at O–H and loses Me as CH₄", "what_changes": "the central atom M", "about": "These values are gathered from the members' own records, and the series may have further members that aren't given here. A pair of members is compared in the methods that have both. The methods disagree on it if two put it in opposite orders, each by more than any stated margin, and it's otherwise too close to tell if one is within that margin. Signs are counted likewise. A percentage is null where the mean size is within the margin. Agreement between methods doesn't show that they're right.", "quantities": [{"quantity": "C 1s binding energy from the clean face's vacuum level, in eV", "methods_and_checks": ["Plane-wave PAW DFT in VASP 6.6.1, as the difference of total energies with and without a core hole, corrected on a surface for the hole's periodic images. Each functional takes the same structure, which r²SCAN+rVV10 in our DFT code relaxed, mostly from a learned potential's proposal. Each element's binding energies are tied to one measured line, so the functionals' agreement on their size shows little, and it's their changes between members that test them. The runs have a frozen core, and on our test molecules r²SCAN's 2p shifts of Al, Si, P and S were on average 6 to 7% larger than all-electron PySCF's, by up to 0.6 eV, and some metals' were off by as large a share or more. A small shift whose initial- and final-state parts nearly cancel can be off by a larger one. A member with unlike atoms of an element gives the sort that its note names. Unless the quantity names an element, that atom can be of another element from one member to the next, as the one that binds comes first. Outside metals each face has its own zero, its vacuum level, so a change of binding energy between faces includes that of their potentials, and spectra wouldn't show it as it stands. Members can differ in their site and coverage, and their own records have the known errors."], "members": [{"member": "Al (monomer)", "note": "1s of C in C2H6Al, bonded to 3 H and Al; the mean of 1 at 287.64 and 1 at 287.91 in r²SCAN; its sort is unchecked against measurements", "r²SCAN": 287.77, "HSE06": 287.83, "PBEsol": 287.83}, {"member": "Ga", "note": "1s of C in C2H6Ga, bonded to 3 H and Ga; its sort is unchecked against measurements", "r²SCAN": 288.49, "HSE06": 288.54, "PBEsol": 288.5}], "agreement": {"margin": 0.1, "all methods": {"on_each_member's_sign": {"agree": 2, "disagree": 0}, "on_each_pair's_order": {"agree": 1, "disagree": 0}}, "HSE06 against r²SCAN": {"on_each_member's_sign": {"agree": 2, "disagree": 0}, "on_each_pair's_order": {"agree": 1, "disagree": 0}, "mean_difference": 0.055, "mean_absolute_difference_as_percent_of_the_mean_size": 0.0, "mean_absolute_difference_in_changes_between_members_as_percent_of_their_mean_size": 1.4}, "PBEsol against r²SCAN": {"on_each_member's_sign": {"agree": 2, "disagree": 0}, "on_each_pair's_order": {"agree": 1, "disagree": 0}, "mean_difference": 0.035, "mean_absolute_difference_as_percent_of_the_mean_size": 0.0, "mean_absolute_difference_in_changes_between_members_as_percent_of_their_mean_size": 6.9}}}, {"quantity": "shift from the substrate's own line, of a surface atom that the species has changed, in eV", "methods_and_checks": ["Plane-wave PAW DFT in VASP 6.6.1, as the difference of total energies with and without a core hole, corrected on a surface for the hole's periodic images. Each functional takes the same structure, which r²SCAN+rVV10 in our DFT code relaxed, mostly from a learned potential's proposal. Each element's binding energies are tied to one measured line, so the functionals' agreement on their size shows little, and it's their changes between members that test them. The runs have a frozen core, and on our test molecules r²SCAN's 2p shifts of Al, Si, P and S were on average 6 to 7% larger than all-electron PySCF's, by up to 0.6 eV, and some metals' were off by as large a share or more. A small shift whose initial- and final-state parts nearly cancel can be off by a larger one. A member with unlike atoms of an element gives the sort that its note names. Unless the quantity names an element, that atom can be of another element from one member to the next, as the one that binds comes first. Outside metals each face has its own zero, its vacuum level, so a change of binding energy between faces includes that of their potentials, and spectra wouldn't show it as it stands. Members can differ in their site and coverage, and their own records have the known errors."], "members": [{"member": "Al (monomer)", "note": "1s of surface O bonded to 2 Ga, and to Al of the species; its sort is unchecked against measurements", "r²SCAN": -0.36, "HSE06": -0.39, "PBEsol": -0.34}, {"member": "Ga", "note": "1s of surface O bonded to 2 Ga, and to Ga of the species; its sort is unchecked against measurements", "r²SCAN": 0.22, "HSE06": 0.22, "PBEsol": 0.23}], "agreement": {"margin": 0.1, "all methods": {"on_each_member's_sign": {"agree": 2, "disagree": 0}, "on_each_pair's_order": {"agree": 1, "disagree": 0}}, "HSE06 against r²SCAN": {"on_each_member's_sign": {"agree": 2, "disagree": 0}, "on_each_pair's_order": {"agree": 1, "disagree": 0}, "mean_difference": -0.015, "mean_absolute_difference_as_percent_of_the_mean_size": 5.2, "mean_absolute_difference_in_changes_between_members_as_percent_of_their_mean_size": 5.2}, "PBEsol against r²SCAN": {"on_each_member's_sign": {"agree": 2, "disagree": 0}, "on_each_pair's_order": {"agree": 1, "disagree": 0}, "mean_difference": 0.015, "mean_absolute_difference_as_percent_of_the_mean_size": 5.2, "mean_absolute_difference_in_changes_between_members_as_percent_of_their_mean_size": 1.7}}}]}